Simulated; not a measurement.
{"formula": "MnCoPdGa", "space_group": "F-43m", "property": "relaxed structure and formation energy", "method": {"name": "r²SCAN", "program": "dft", "known_error": "On magnetic metals in our tests, it missed measured formation enthalpies by 0.08 eV per atom and volumes by 2% on average. Its competing phases and elements may have used any of our builds. Put on one zero, their energies agreed within 0.13 meV per atom in nine of ten, but about one magnetic run in fifty ended in another state."}, "notes": ["A learned potential took the relaxation's first steps, and DFT finished it. No distortion of lower symmetry was looked for, except any that an order of spins or orbitals brings, so the crystal may be unstable against one.", "The hull is built from a list of measured and predicted phases of these elements, in the same method. Most of those were relaxed by a learned potential and then loosely by DFT, which in a few left the potential's cell as it was.", "In our tests the cohesive energies of 22 transition metals missed by 0.4 eV per atom on average, and a compound carries its elements' errors in proportion.", "The states at the Fermi level are averaged over about 0.1 eV.", "Our list of phases has no other structure of this formula, so none was compared.", "r²SCAN puts the magnetic metals Cr, Fe and Co too low in energy beside many of their compounds, so one that has been made can seem unstable, most of all where that element is among its competing phases. In our tests, the formation energies of CoSb, Co₂P, Zr₂Co, HfCo₂, FeGe, FeSi and Cr₃Si lay about 0.1 to 0.2 eV per atom above measured ones, but those of Pt's alloys with Cr or Fe (CrPt₃, FePt, FePt₃ and Fe₃Pt) lay about as far below.", "r²SCAN can give a metal moments that are too large, or that the real one lacks, and can choose the wrong order."], "values": {"formation_energy_eV_per_atom": -0.406, "energy_above_hull_meV_per_atom": 16, "cohesive_energy_eV_per_atom": 4.13, "band_gap_eV": 0.0, "states_at_fermi_level_per_eV_per_atom": 0.26, "unenhanced_sommerfeld_coefficient_mJ_per_K2_per_mol_of_atoms": 0.62, "density_g_per_cm3": 9.08, "volume_Å3_per_atom": 13.27, "magnetic_order": "ferromagnetic", "kind_of_order_is_decided_in_this_method": true, "net_moment_μB_per_formula_unit": 5.17, "dimensions_of_bonding": 3, "is_polar": false, "nearest_neighbours_Å": {"Co–Ga": 2.58, "Mn–Co": 2.58, "Mn–Pd": 2.58}, "neighbours": {"Mn": "4 Co at 2.58 Å, 4 Pd at 2.58 Å and 6 Ga at 2.98 Å", "Co": "4 Ga at 2.58 Å, 4 Mn at 2.58 Å and 6 Pd at 2.98 Å", "Pd": "4 Mn at 2.58 Å, 4 Ga at 2.58 Å and 6 Co at 2.98 Å", "Ga": "4 Co at 2.58 Å, 4 Pd at 2.58 Å and 6 Mn at 2.98 Å"}, "lowest_mixture_of_other_formulas": [{"formula": "PdGa", "space_group": "P2_13", "share_of_atoms": 0.5, "formation_energy_eV_per_atom": -0.656, "structure_is_from": "the Materials Project"}, {"formula": "MnCo2", "space_group": "Cmmm", "share_of_atoms": 0.25, "formation_energy_eV_per_atom": -0.151, "structure_is_from": "our own calculations"}, {"formula": "Mn2Co", "space_group": "I4/mmm", "share_of_atoms": 0.25, "formation_energy_eV_per_atom": -0.227, "structure_is_from": "our own calculations"}], "energy_above_that_mixture_meV_per_atom": 16}, "structure": {"cell": {"a": 5.965}, "sites": [["Mn", "4a", 0, 0, 0], ["Co", "4c", 0.25, 0.25, 0.25], ["Pd", "4d", 0.75, 0.75, 0.75], ["Ga", "4b", 0.5, 0.5, 0.5]], "relaxed_in": "r²SCAN", "before_relaxation": {"source": "a calculated one from the Open Quantum Materials Database", "space_group": "F-43m", "cell": {"a": 5.989}, "sites": [["Mn", "4a", 0, 0, 0], ["Co", "4c", 0.25, 0.25, 0.25], ["Pd", "4d", 0.75, 0.75, 0.75], ["Ga", "4b", 0.5, 0.5, 0.5]]}}, "notes_on_the_results": {"notes": ["The formation energy is relative to antiferromagnetic δ-Mn (lower in r²SCAN than its usual form), ferromagnetic fcc Co (lower in r²SCAN than its usual form), fcc Pd (ferromagnetic in r²SCAN, unlike the real metal; the moments lower that metal by about 10 meV per Pd atom) and α-Ga."]}, "run_times": {"relaxation_and_ground_state": ["The learned potential PET-OMat, first guess at the structure, which DFT may not use (4 atoms): 12 s on 4 vCPUs (AMD EPYC).", "r²SCAN single point, 7 runs (spin-polarised): from 7 s (4 atoms, 6×6×6 k-mesh) to 31 s (16 atoms, 256 k-points, light settings) on 4 vCPUs (AMD EPYC), summing to 1.8 min.", "r²SCAN single point, 5 runs (spin-polarised): from 13 s (16 atoms, 256 k-points, light settings) to 31 s (16 atoms, 500 k-points) on 16 vCPUs (AMD EPYC), summing to 91 s.", "r²SCAN relaxation (4 atoms, 9×9×9 k-mesh, spin-polarised, 4 steps): 12 s on 4 vCPUs (AMD EPYC).", "r²SCAN relaxation, 4 runs (spin-polarised): from 12 s (8 atoms, 392 k-points, 6 steps) to 25 s (16 atoms, 256 k-points, 5 steps) on 16 vCPUs (AMD EPYC), summing to 65 s.", "r²SCAN single point with band energies (4 atoms, 16×16×16 k-mesh, bands at 145 k-points, spin-polarised): 29 s on 4 vCPUs (AMD EPYC).", "Together these used 52 vCPU-minutes."]}}